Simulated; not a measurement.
{"formula": "CuC2S2O6F6", "space_group": "P-1", "property": "band gap", "method": {"name": "HSE06, without phonons or spin–orbit coupling", "program": "dft", "known_error": "In our tests on nine magnetic oxides of copper, HSE06's gap was always wider than the measured one, by 1.4 eV on average."}, "notes": ["Whether the gap is direct is judged in the zone of the magnetic cell, which is twice as large as the crystal's primitive cell and folds its bands.", "Excitations within a partly filled d shell can absorb light far below this gap.", "The remaining notes are on the crystal's structure and ground state.", "r²SCAN binds monovalent Cu in oxides too weakly against divalent Cu and the metal, by about 0.1 eV for each Cu atom in our test against measurement. So it makes Cu₂O unstable against CuO and Cu, though the real one is stable.", "r²SCAN+rVV10 can choose the wrong magnetic order, or give one to a crystal that really has none."], "structure": {"cell": {"a": 4.723, "b": 4.868, "c": 10.525, "alpha": 87.84, "beta": 77.39, "gamma": 61.93}, "sites": [["Cu", "1a", 0, 0, 0], ["C", "2i", 0.4438, 0.7936, 0.336], ["S", "2i", 0.4492, 0.2722, 0.8437], ["O", "2i", 0.1393, 0.2574, 0.8815], ["O", "2i", 0.2747, 0.994, 0.1171], ["O", "2i", 0.4189, 0.5745, 0.869], ["F", "2i", 0.1607, 0.7896, 0.3825], ["F", "2i", 0.3194, 0.4334, 0.6162], ["F", "2i", 0.4133, 0.0675, 0.3706]], "relaxed_in": "r²SCAN+rVV10", "starting_structure": "a measured one from the Crystallography Open Database"}, "values": {"band_gap_eV": 4.09, "gap_type": "indirect, but nearly direct", "least_direct_gap_eV": 4.11, "sizes_of_the_largest_moments_within_atomic_spheres_μB": {"Cu": 0.81}}, "ground_state": {"method": "r²SCAN+rVV10", "program": "dft", "energy_above_hull_meV_per_atom": 128, "band_gap_eV": 1.21, "magnetic_order": "antiferromagnetic"}, "notes_on_the_results": {"notes": ["The remaining notes are on the crystal's structure and ground state.", "Its volume ends 6% smaller than in the measured structure from which it began. The calculation leaves out thermal and zero-point expansion."]}, "run_times": {"this_property": ["HSE06 single point with band energies (34 atoms, 20 k-points, bands at 4 k-points, spin-polarised): 80 s on 16 vCPUs (AMD EPYC)."]}}